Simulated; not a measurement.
{"formula": "Y2Zn2Te", "space_group": "P-6m2", "property": "plasma frequency and Fermi velocity", "method": {"name": "r²SCAN", "program": "The DFT code and BoltzTraP2 26.3.1", "known_error": "In our tests on 28 metals, its plasma frequencies missed the measured ones by 13% in the median and were mostly too high, most of all in the magnets Fe and FeSn, at 1.7 and 2.6 times the measured."}, "notes": ["BoltzTraP2 interpolated the bands from 364 irreducible k-points. The sums over the Fermi surface are at 300 K, without spin–orbit coupling. The plasma frequency is Drude's, unscreened. All electrons are taken to have one mean free path λ, which isn't calculated. Correlations that make electrons heavier are left out."], "values": {"plasma_frequency_eV": 2.85, "rms_fermi_velocity_1e5_m_per_s": 3.59, "resistivity_times_mean_free_path_1e-16_ohm_m2": 23.9, "lowest_plasma_frequency_eV": 2.04, "highest_plasma_frequency_eV": 3.18, "resistivity_times_mean_free_path_along_best_axis_1e-16_ohm_m2": 19.8, "resistivity_times_mean_free_path_along_worst_axis_1e-16_ohm_m2": 41.0}, "structure": {"cell": {"a": 4.256, "c": 7.772}, "sites": [["Y", "2g", 0, 0, 0.241], ["Zn", "1c", "1/3", "2/3", 0], ["Zn", "1e", "2/3", "1/3", 0], ["Te", "1d", "1/3", "2/3", 0.5]], "relaxed_in": "r²SCAN", "starting_structure": "a calculated one from the Open Quantum Materials Database"}, "ground_state": {"method": "r²SCAN", "program": "dft", "energy_above_hull_meV_per_atom": 0, "magnetic_order": "none"}, "notes_on_the_results": {"notes": ["The plasma frequency is 3.18 eV in the ab plane and 2.04 along c, with a root mean square of 2.85. On their own k-mesh, these sums have 0.59 states per eV and atom at the Fermi level.", "The resistivity times λ is 19.8 × 10⁻¹⁶ Ω m² in the ab plane and 41.0 along c, with a harmonic mean of 23.9."]}, "run_times": {"this_property": ["r²SCAN single point with band energies, 5 runs (5 atoms, 405 k-points): from 11 s (bands at 64 k-points) to 28 s (bands at 364 k-points) on 4 vCPUs (AMD EPYC), summing to 1.9 min.", "BoltzTraP2, band interpolation and Boltzmann transport, 3 runs (5 atoms, 5 bands): from 5 s (64 irreducible k-points) to 7 s (364 irreducible k-points) on 4 vCPUs (AMD EPYC), summing to 17 s.", "Together these used 8.9 vCPU-minutes."]}}